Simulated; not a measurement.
{"formula": "Ta4C2SbP", "space_group": "P-6m2", "property": "relaxed structure and formation energy", "method": {"name": "r²SCAN", "program": "dft", "known_error": "On compounds other than oxides and halides in our tests, it missed measured formation enthalpies by 0.06 eV per atom and volumes by 1.6% on average. Its competing phases and elements may have used any of our builds. Put on one zero, their energies agreed within 0.13 meV per atom in nine of ten, but about one magnetic run in fifty ended in another state."}, "notes": ["A learned potential took the relaxation's first steps, and DFT finished it. No distortion of lower symmetry was looked for, except any that an order of spins or orbitals brings, so the crystal may be unstable against one.", "The values with spin–orbit coupling rest on a further run, with no atom moved. All the others leave it out.", "The hull is built from a list of measured and predicted phases of these elements, in the same method. Most of those were relaxed by a learned potential and then loosely by DFT, which in a few left the potential's cell as it was.", "In our tests the cohesive energies of 22 transition metals missed by 0.4 eV per atom on average, and a compound carries its elements' errors in proportion.", "The states at the Fermi level are averaged over about 0.1 eV.", "A label such as Ta1 counts that element's sites, in the structure's order.", "Our list of phases has no other structure of this formula, so none was compared."], "values": {"formation_energy_eV_per_atom": -0.595, "energy_above_hull_meV_per_atom": 105, "cohesive_energy_eV_per_atom": 7.22, "band_gap_eV": 0.0, "states_at_fermi_level_per_eV_per_atom": 0.42, "unenhanced_sommerfeld_coefficient_mJ_per_K2_per_mol_of_atoms": 0.98, "density_g_per_cm3": 12.81, "volume_Å3_per_atom": 14.59, "magnetic_order": "none", "formation_energy_with_spin_orbit_eV_per_atom": -0.592, "band_gap_with_spin_orbit_eV": 0.0, "states_at_fermi_level_with_spin_orbit_per_eV_per_atom": 0.4, "dimensions_of_bonding": 3, "is_polar": false, "nearest_neighbours_Å": {"Ta–C": 2.19, "Ta–P": 2.57, "Ta–Sb": 2.9}, "neighbours": {"Ta1": "3 C at 2.25 Å, 3 P at 2.57 Å and 10 Ta (3 at 2.94, 6 at 3.32 and 1 at 3.41 Å) [TaC₃P₃ octahedron, angles 81 to 95°]", "Ta2": "3 C at 2.19 Å, 3 Sb at 2.90 Å and 9 Ta (3 at 2.94 and 6 at 3.32 Å)", "C": "6 Ta (3 at 2.19 and 3 at 2.25 Å)", "Sb": "6 Ta at 2.90 Å and 6 Sb at 3.32 Å", "P": "6 Ta at 2.57 Å"}, "lowest_mixture_of_other_formulas": [{"formula": "Ta4C3", "space_group": "R-3m", "share_of_atoms": 0.438, "formation_energy_eV_per_atom": -0.715, "structure_is_from": "our own calculations"}, {"formula": "TaP", "space_group": "I4_1md", "share_of_atoms": 0.25, "formation_energy_eV_per_atom": -1.028, "structure_is_from": "the Materials Project"}, {"formula": "Ta2C", "space_group": "P-3m1", "share_of_atoms": 0.188, "formation_energy_eV_per_atom": -0.698, "structure_is_from": "the Materials Project"}, {"formula": "Sb", "share_of_atoms": 0.125}], "energy_above_that_mixture_meV_per_atom": 105}, "structure": {"cell": {"a": 3.32, "c": 12.224}, "sites": [["Ta", "2g", 0, 0, 0.3603], ["Ta", "2h", "1/3", "2/3", 0.1776], ["C", "2i", "2/3", "1/3", 0.2645], ["Sb", "1a", 0, 0, 0], ["P", "1d", "1/3", "2/3", 0.5]], "relaxed_in": "r²SCAN", "before_relaxation": {"source": "a calculated one from the Open Quantum Materials Database", "space_group": "P-6m2", "cell": {"a": 3.322, "c": 12.345}, "sites": [["Ta", "2g", 0, 0, 0.3605], ["Ta", "2h", "1/3", "2/3", 0.1777], ["C", "2i", "2/3", "1/3", 0.2646], ["Sb", "1a", 0, 0, 0], ["P", "1d", "1/3", "2/3", 0.5]]}}, "notes_on_the_results": {"notes": ["Through its 3 C and 3 P, Ta1 shares a face with 1 Ta, edges with 9 Ta, and corners with 9 Ta (Ta–C/P–Ta 136 to 178°). Through its 3 C, Ta2 shares edges with 3 Ta, and corners with 9 Ta (Ta–C–Ta 98 to 178°). That count leaves out Sb.", "The formation energy is relative to bcc Ta, graphite, rhombohedral Sb and black P (measured enthalpies usually start from red P or else from white P, which lies higher).", "No lower state came from starting with parallel or opposed spins."]}, "run_times": {"relaxation_and_ground_state": ["The learned potential PET-MAD, first guess at the structure, which DFT may not use (8 atoms): 11 s on 4 vCPUs (AMD EPYC).", "r²SCAN single point, 10 runs: from 7 s (8 atoms, 363 k-points, light settings) to 43 s (16 atoms, 242 k-points, spin-polarised, light settings) on 4 vCPUs, summing to 2.6 min.", "r²SCAN single point, 2 runs (16 atoms, 288 k-points, spin-polarised, light settings): 19 to 23 s each on 16 vCPUs (AMD EPYC).", "r²SCAN relaxation (8 atoms, 363 k-points, 5 steps): 13 s on 4 vCPUs (Intel Xeon).", "r²SCAN relaxation (8 atoms, 900 k-points, 4 steps): 11 s on 16 vCPUs (AMD EPYC).", "r²SCAN single point with band energies (8 atoms, 576 k-points, bands at 184 k-points): 28 s on 4 vCPUs (Intel Xeon).", "r²SCAN single point with density of states (8 atoms, 243 k-points, 1,944-point k-mesh for the density of states): 22 s on 4 vCPUs (AMD EPYC).", "r²SCAN+SOC single point with density of states (8 atoms, 243 k-points, 1,944-point k-mesh for the density of states): 22 s on 16 vCPUs (AMD EPYC).", "Together these used 36 vCPU-minutes."]}}